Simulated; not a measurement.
{"formula": "GeSb2Te4", "space_group": "R-3m", "property": "refractive index and optical absorption", "method": {"name": "r²SCAN with spin–orbit coupling, by independent particles, with the shift that would give HSE06's gap without the coupling, and without excitons, local fields or phonons", "program": "dft"}, "notes": ["Optical spectrum by independent particles, in the DFT code with r²SCAN and spin–orbit coupling, on the structure that r²SCAN+rVV10 relaxed, without excitons, local fields or phonons. Each transition is smeared by 0.1 eV, which limits how well an onset is placed.", "The remaining notes are on the crystal's structure and ground state.", "Without spin–orbit coupling, a narrow gap in r²SCAN+rVV10 of a compound of Sb, Te, Hg or Tl can be too wide as well as too narrow.", "With spin–orbit coupling a gap in r²SCAN+rVV10 is usually too narrow, so it needn't be nearer the real one than the gap without."], "caution": "Some of these results are doubtful; see the notes after them.", "structure": {"cell": {"a": 4.26, "c": 41.376}, "sites": [["Ge", "3a", 0, 0, 0], ["Sb", "6c", 0, 0, 0.4224], ["Te", "6c", 0, 0, 0.1302], ["Te", "6c", 0, 0, 0.2928]], "relaxed_in": "r²SCAN+rVV10", "starting_structure": "a calculated one from the Alexandria database"}, "values": {"refractive_index_at_589_nm": null, "onset_of_direct_absorption_at_1_per_μm_eV": null}, "ground_state": {"method": "r²SCAN+rVV10", "program": "dft", "energy_above_hull_meV_per_atom": 8, "magnetic_order": "none"}, "notes_on_the_results": {"notes": ["Since the unshifted direct gap with the coupling is so narrow, none of the figures in these notes is given as a value.", "Every transition is moved up by 0.23 eV, which without the coupling would make the least direct gap 0.60 eV, as in HSE06. The coupling narrows r²SCAN's least direct gap by 0.34 eV, to 0.03 eV, which the shift makes 0.26 eV. It narrows r²SCAN's band gap by 0.30 eV, and the same change turns the 0.52 eV in HSE06 into 0.22 eV.", "Averaged over polarisations, absorption reaches 1 per μm (10⁴ cm⁻¹) at 0.26 eV, which is 0.04 eV above the band gap of 0.22 eV, and 10 per μm at 0.26 eV. At 589 nm (2.10 eV) it is 131 per μm.", "Some polarisation reaches 1 per μm at 0.26 eV, and at 0.54 eV all of them do, a spread of 0.28 eV. By axis, it is first reached at 0.26 eV across c and 0.54 eV along c.", "Up to 7 eV, the mean ε₂ has a peak of 73 at 1.7 eV.", "With the ions held, the mean permittivity is 155.87 in the static limit, for a long-wave index of 12.48 and a birefringence of 8.590. At 589 nm the mean refractive index is 4.61 (4.18 across c and 5.35 along c), with a birefringence of 1.170. That photon's energy lies above the direct gap, so the index there is the real part of a complex one, and can change fast with the wavelength. The mean index doesn't rise from 656 nm to 486, where it is 5.98 and 3.08, so it has no Abbe number.", "Sunlight (AM1.5G) offers 69.0 mA/cm² above the band gap of 0.22 eV, of which a film 500 nm thick on a mirror, with no reflection at its front, absorbs 68.8. With only the radiative loss of a perfect absorber with that gap, the film's efficiency would be 2.0%.", "Without the coupling, by the same functional and shift, absorption would reach 1 per μm at 0.60 eV, which is 0.08 eV above its band gap of 0.52 eV; the spread between polarisations would be 0.12 eV; at 589 nm the absorption would be 125 per μm and the index 5.13; the film's efficiency would be 14.7%.", "Local fields would lower the index and the absorption most for light polarised perpendicular to its layers. The shift exceeds the unshifted direct gap with the coupling, so the strength of the absorption near the edge is uncertain. With the coupling the unshifted direct gap is under 0.15 eV. In this sum one k-point at so narrow a gap stands for its whole cell of the mesh, or is missed, so the absorption near the edge and the permittivity can be out several times over."], "on_the_method": {"known_error": "Our tests don't cover a spectrum that fails its checks."}}, "run_times": {"this_property": ["r²SCAN single point, 2 runs (7 atoms): 3 s (49 k-points) and 8 s (196 k-points) on 4 vCPUs.", "r²SCAN single point with band energies, 3 runs (7 atoms, 121 k-points): from 10 s (bands at 49 k-points) to 27 s (bands at 89 k-points) on 4 vCPUs, summing to 50 s.", "HSE06 single point with band energies (7 atoms, 100 k-points, bands at 8 k-points): 2.6 min on 16 vCPUs (Intel Xeon).", "r²SCAN+SOC single point with band energies (7 atoms, 100 k-points, with a search for the band edges): 71 s on 16 vCPUs (Intel Xeon).", "r²SCAN+SOC ground state and band symmetries (7 atoms, 6×6×6 k-mesh): 24 s on 16 vCPUs (AMD EPYC).", "r²SCAN+SOC single point with independent-particle optics (7 atoms, 196 k-points, 1,568-point k-mesh for the optics, 78 empty bands): 8.7 min on 16 vCPUs (Intel Xeon).", "r²SCAN single point with independent-particle optics (7 atoms, 196 k-points, 1,568-point k-mesh for the optics, 39 empty bands): 20 s on 16 vCPUs (AMD EPYC).", "r²SCAN single point with independent-particle optics (7 atoms, 169 k-points, 39 empty bands): 3.6 min on 4 vCPUs (Intel Xeon).", "Together these used 3.8 vCPU-hours."]}}